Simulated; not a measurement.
{"material": "amorphous SiO₂/largely crystalline HfO₂ with an oxide layer of 75% La and 25% Ba", "family": "dipole layers between amorphous silica and largely crystalline hafnia", "design": {"dopant": "La", "codopant": "Ba", "share": 25}, "added_cations_1e14_per_cm2": {"Ba": 1.81, "La": 5.44}, "method": "Learned potentials made this structure. NEP89 quenched the two films, and PET-MAD relaxed them, and then, with every mass set to 25 u, melted the middle of the stack at 5000 K, held it at 3200 K for 4.5 ps, cooled it to 1400 K in 9 ps and then to 100 K, and relaxed it. r²SCAN at 500 eV (PAW, Γ point, dipole correction) then relaxed it for up to 12 steps, towards 0.12 eV/Å. Atoms tagged 0 stayed where the potentials put them, and those tagged 2 moved as one body. The undoped stacks' and crystalline oxides' values were calculated beforehand in the DFT code, with the same PAW files. A threshold shift is the vacuum step of a blank, which is the same stack with a layer of HfO₂, less this stack's.", "check_against_measurements": "This method missed its check: for six elements, differences between mean shifts were 0.32 V off, where 0.25 was allowed and predicting no change gives 0.44. That supports a large change's direction, and not its size. The other quantities are unchecked. No measured shift was compared for Ba.", "limits": "There is no silicon channel, gate metal or fixed charge, and the layer was put at the interface by hand. The potentials have no explicit long-range electrostatics. PET-MAD's energies favour large dipoles more than r²SCAN's do, so it probably exaggerates differences between layers. The slab's free faces can set its gap. The melt's height is fixed by an assumed volume for each oxide, which the added thickness mostly repeats.", "note": "This is one small glass. Its step scatters from glass to glass by 0.6 to 1.2 V, depending on the layer, so only the mean of many is a prediction. A state's shares are as the DFT code divides it among the atoms, and another division would give other shares.", "zero_of_the_shifts": "The blank only adds HfO₂ to HfO₂, which should shift nothing, yet its vacuum step lies 0.26 ± 0.05 V from that of the stack with no layer, for an unknown cause. So the zero of these shifts is unsure by about that much, and those from the blank were mostly more negative than the measured ones.", "threshold_shift_of_all_cells_V": {"mean": -0.888, "standard_error": 0.074, "cells": 128, "mean_from_the_stack_with_no_layer": -0.624}, "r2SCAN": {"vacuum_step_hafnia_less_silica_eV": -1.724, "slab_gap_eV": 2.569, "highest_filled_state_shares": {"Si": 0.05, "O": 0.94, "Hf": 0.0, "La": 0.0, "Ba": 0.01}, "lowest_empty_state_shares": {"Si": 0.0, "O": 0.42, "Hf": 0.58, "La": 0.0, "Ba": 0.0}, "threshold_shift_V": 0.564, "largest_force_left_eV_per_angstrom": 0.064, "dopants": {"Ba": {"effective_coordination_number": 4.97, "oxygen_bond_angstrom": 2.695, "share_of_its_oxygens_on_Si": 0.83, "share_of_its_oxygens_on_Hf": 0.17}, "La": {"effective_coordination_number": 5.97, "oxygen_bond_angstrom": 2.446, "share_of_its_oxygens_on_Si": 0.59, "share_of_its_oxygens_on_Hf": 0.55}}, "Si_O_Si_bridges": 38, "oxygens_on_one_Si": 20, "O_O_bonds": 0}, "structure_from_the_learned_potentials": {"cell_angstrom": [10.5, 10.5, 30.0], "elements": "Si Si O O Si O Si O Si Si O O O O O O Si O O Si O O Si O O O O O Si O O O O Si O O Si Si O O Si O Si Si O O Si Si O O O O O O Si O O O O O O O Si O O Si O Si Si O O Si O O O O O O Hf O Hf O O O Hf O O O O O O O Hf O O Hf O O O Hf O Hf Hf Hf Hf O Hf O Hf Hf O Hf O O O O O Hf O O Hf Hf O O Hf Hf O O O O O O O O O Hf Hf O O O Hf O Hf Hf O La Ba O La O O Ba La O O La O O O O La La O", "tags": "0101000011100001110111100100111111100110000111000101011000111001111011102221111221112111112212221111212212212112212121122121211112111222112111121111111111111111111", "positions_angstrom": [[4.026, 0.804, 6.258], [8.75, 4.744, 10.521], [7.85, 9.579, 5.412], [8.076, 6.126, 9.934], [6.425, 9.243, 6.17], [7.815, 1.216, 8.626], [9.622, 6.257, 6.087], [5.628, 2.714, 8.905], [4.957, 8.183, 11.119], [2.79, 2.57, 10.719], [1.162, 4.052, 15.632], [0.784, 2.546, 5.567], [5.471, 4.987, 5.618], [0.204, 5.222, 5.387], [9.85, 6.064, 7.706], [5.956, 7.606, 9.979], [7.015, 2.198, 9.599], [1.999, 9.994, 9.767], [6.724, 6.075, 7.679], [6.605, 6.3, 9.282], [10.189, 4.51, 9.799], [2.1, 2.011, 9.37], [1.674, 1.427, 19.287], [9.876, 7.841, 5.74], [8.093, 5.905, 5.578], [4.992, 9.767, 10.868], [2.8, 4.302, 5.506], [1.184, 4.244, 7.58], [5.52, 8.225, 14.311], [6.592, 1.44, 10.97], [1.571, 6.163, 9.465], [3.923, 1.502, 11.183], [9.217, 4.569, 14.925], [4.724, 4.033, 9.179], [5.66, 5.134, 9.858], [3.598, 0.368, 7.792], [8.024, 10.09, 8.536], [1.955, 6.819, 10.928], [5.639, 8.053, 12.634], [4.524, 2.376, 6.102], [1.084, 0.961, 5.87], [5.212, 10.276, 5.786], [9.383, 9.387, 5.982], [10.097, 0.918, 12.954], [4.207, 9.123, 14.74], [3.546, 3.917, 10.266], [1.238, 4.073, 5.968], [2.177, 0.593, 8.58], [4.113, 4.438, 7.759], [9.194, 10.454, 13.86], [6.049, 7.687, 5.771], [1.77, 5.998, 12.314], [2.629, 0.649, 5.39], [8.21, 9.5, 9.988], [0.456, 8.357, 16.526], [6.734, 9.429, 7.772], [9.28, 9.691, 7.587], [1.032, 0.646, 7.458], [8.894, 4.986, 12.088], [1.95, 2.76, 12.046], [3.505, 7.443, 10.974], [10.432, 10.447, 5.289], [4.257, 4.004, 6.202], [9.387, 2.293, 12.518], [0.17, 0.081, 11.647], [1.435, 9.632, 11.258], [0.892, 8.088, 11.093], [0.467, 5.274, 8.6], [5.284, 0.697, 11.556], [5.392, 0.819, 13.144], [2.42, 9.608, 12.54], [6.55, 6.152, 6.085], [5.396, 9.726, 23.899], [7.861, 8.307, 22.557], [2.846, 9.85, 24.012], [3.88, 6.247, 20.046], [3.09, 6.629, 16.57], [0.038, 0.962, 22.0], [2.479, 6.402, 18.551], [10.369, 9.878, 24.055], [9.697, 1.303, 23.702], [4.059, 4.057, 15.478], [0.054, 8.197, 21.909], [4.212, 2.75, 20.436], [9.464, 4.641, 23.57], [9.104, 5.851, 20.066], [5.735, 1.813, 18.121], [9.025, 4.203, 17.971], [1.471, 2.784, 20.248], [0.179, 4.592, 21.902], [2.957, 6.507, 23.94], [7.885, 4.455, 22.386], [5.179, 1.09, 19.843], [0.461, 2.966, 23.849], [8.33, 6.333, 24.03], [6.617, 9.911, 22.329], [0.767, 1.448, 14.021], [8.869, 9.111, 19.572], [5.338, 4.881, 21.966], [7.489, 5.744, 18.659], [5.425, 1.251, 22.094], [5.06, 7.892, 19.669], [4.1, 8.19, 23.451], [1.79, 2.962, 22.323], [7.4, 2.786, 17.62], [2.613, 8.216, 22.036], [1.502, 9.913, 22.406], [0.654, 0.228, 19.688], [4.152, 1.003, 23.703], [10.034, 7.555, 19.59], [6.616, 6.612, 20.416], [9.522, 7.982, 23.607], [0.27, 6.393, 23.911], [5.185, 8.548, 21.642], [2.691, 4.755, 22.096], [8.882, 6.953, 17.737], [5.678, 1.694, 24.711], [4.862, 4.462, 20.02], [8.557, 1.029, 18.12], [8.548, 2.913, 24.411], [6.826, 6.282, 22.513], [10.333, 4.197, 19.789], [7.936, 0.823, 22.982], [5.961, 7.029, 17.944], [4.22, 4.89, 23.605], [4.894, 5.566, 16.373], [3.789, 4.591, 18.095], [6.657, 4.683, 16.906], [9.709, 9.36, 16.597], [3.376, 2.967, 23.774], [0.842, 7.819, 18.035], [1.211, 6.482, 20.261], [7.921, 2.144, 15.851], [5.449, 6.719, 23.887], [2.63, 1.098, 22.182], [1.584, 6.417, 22.342], [2.633, 3.336, 16.747], [6.685, 4.013, 19.4], [5.908, 4.246, 24.391], [5.482, 9.691, 18.783], [9.091, 0.676, 19.998], [0.324, 7.01, 15.596], [10.132, 5.219, 16.454], [6.738, 2.76, 23.472], [1.03, 4.891, 18.139], [3.602, 9.96, 17.144], [8.605, 8.404, 12.002], [9.218, 2.654, 20.182], [7.544, 9.076, 17.34], [5.026, 6.691, 14.687], [1.282, 2.008, 17.81], [7.226, 3.093, 13.592], [3.104, 1.035, 13.738], [7.86, 3.472, 10.078], [7.084, 0.354, 20.514], [2.531, 7.438, 14.339], [6.819, 8.648, 15.128], [3.172, 0.746, 19.21], [1.687, 9.195, 15.875], [3.164, 1.53, 16.03], [10.0, 1.11, 16.01], [0.332, 4.079, 13.161], [3.312, 8.273, 18.739]]}, "structure_after_r2SCAN": {"cell_angstrom": [10.5, 10.5, 30.0], "elements": "Si Si O O Si O Si O Si Si O O O O O O Si O O Si O O Si O O O O O Si O O O O Si O O Si Si O O Si O Si Si O O Si Si O O O O O O Si O O O O O O O Si O O Si O Si Si O O Si O O O O O O Hf O Hf O O O Hf O O O O O O O Hf O O Hf O O O Hf O Hf Hf Hf Hf O Hf O Hf Hf O Hf O O O O O Hf O O Hf Hf O O Hf Hf O O O O O O O O O Hf Hf O O O Hf O Hf Hf O La Ba O La O O Ba La O O La O O O O La La O", "tags": "0101000011100001110111100100111111100110000111000101011000111001111011102221111221112111112212221111212212212112212121122121211112111222112111121111111111111111111", "positions_angstrom": [[4.026, 0.804, 6.258], [8.7, 4.745, 10.479], [7.85, 9.579, 5.412], [8.043, 6.136, 9.907], [6.425, 9.243, 6.17], [7.815, 1.216, 8.626], [9.622, 6.257, 6.087], [5.628, 2.714, 8.905], [4.908, 8.065, 11.032], [2.802, 2.538, 10.684], [0.841, 3.589, 15.379], [0.784, 2.546, 5.567], [5.471, 4.987, 5.618], [0.204, 5.222, 5.387], [9.85, 6.064, 7.706], [5.874, 7.619, 9.821], [6.997, 2.17, 9.601], [2.041, 9.924, 9.695], [6.724, 6.075, 7.679], [6.575, 6.297, 9.25], [10.178, 4.545, 9.818], [2.056, 2.004, 9.366], [1.305, 0.747, 18.97], [9.876, 7.841, 5.74], [8.093, 5.905, 5.578], [4.978, 9.659, 10.942], [2.8, 4.302, 5.506], [1.184, 4.244, 7.58], [5.477, 7.581, 14.128], [6.543, 1.396, 10.961], [1.611, 6.156, 9.353], [3.914, 1.432, 11.09], [8.881, 4.149, 14.729], [4.726, 4.026, 9.173], [5.643, 5.14, 9.861], [3.598, 0.368, 7.792], [8.024, 10.09, 8.536], [1.909, 6.76, 10.828], [5.595, 7.661, 12.472], [4.524, 2.376, 6.102], [1.084, 0.961, 5.87], [5.212, 10.276, 5.786], [9.383, 9.387, 5.982], [9.931, 0.777, 12.665], [4.234, 8.501, 14.683], [3.558, 3.892, 10.272], [1.238, 4.073, 5.968], [2.177, 0.593, 8.58], [4.113, 4.438, 7.759], [9.025, 10.231, 13.494], [6.049, 7.687, 5.771], [1.667, 5.848, 12.142], [2.629, 0.649, 5.39], [8.175, 9.482, 9.983], [0.198, 7.764, 16.198], [6.734, 9.429, 7.772], [9.28, 9.691, 7.587], [1.032, 0.646, 7.458], [8.8, 4.979, 12.047], [1.963, 2.719, 12.018], [3.442, 7.368, 10.913], [10.432, 10.447, 5.289], [4.257, 4.004, 6.202], [9.224, 2.159, 12.256], [0.13, 0.032, 11.392], [1.407, 9.568, 11.156], [0.857, 8.018, 11.019], [0.467, 5.274, 8.6], [5.247, 0.619, 11.547], [5.286, 0.757, 13.134], [2.354, 9.582, 12.46], [6.55, 6.152, 6.085], [5.011, 9.026, 23.57], [7.476, 7.607, 22.227], [2.461, 9.15, 23.683], [3.539, 5.615, 19.748], [2.826, 5.997, 16.251], [-0.364, 0.267, 21.664], [2.173, 5.807, 18.243], [9.984, 9.178, 23.726], [9.312, 0.603, 23.373], [3.652, 3.411, 15.166], [-0.334, 7.489, 21.584], [3.871, 2.102, 20.093], [9.079, 3.941, 23.24], [8.762, 5.186, 19.758], [5.415, 1.136, 17.793], [8.708, 3.574, 17.682], [1.096, 2.087, 19.948], [-0.205, 3.902, 21.571], [2.572, 5.807, 23.611], [7.5, 3.755, 22.056], [4.839, 0.441, 19.52], [0.076, 2.266, 23.52], [7.945, 5.633, 23.701], [6.232, 9.211, 22.0], [0.542, 1.244, 13.804], [8.527, 8.425, 19.269], [4.963, 4.179, 21.646], [7.146, 5.077, 18.339], [5.04, 0.551, 21.764], [4.726, 7.242, 19.32], [3.716, 7.49, 23.121], [1.405, 2.262, 21.994], [7.107, 2.111, 17.342], [2.228, 7.516, 21.707], [1.117, 9.213, 22.077], [0.314, -0.474, 19.386], [3.767, 0.303, 23.374], [9.706, 6.876, 19.275], [6.25, 5.916, 20.093], [9.138, 7.282, 23.278], [-0.115, 5.693, 23.582], [4.803, 7.86, 21.313], [2.306, 4.055, 21.766], [8.581, 6.282, 17.432], [5.293, 0.994, 24.382], [4.52, 3.814, 19.688], [8.216, 0.323, 17.803], [8.163, 2.213, 24.082], [6.442, 5.582, 22.183], [9.972, 3.509, 19.454], [7.551, 0.123, 22.652], [5.643, 6.374, 17.62], [3.835, 4.19, 23.275], [4.577, 4.893, 16.043], [3.48, 3.987, 17.792], [6.319, 4.004, 16.602], [9.443, 8.752, 16.257], [2.992, 2.267, 23.444], [0.508, 7.131, 17.692], [0.873, 5.825, 19.936], [7.666, 1.614, 15.567], [5.064, 6.019, 23.557], [2.246, 0.398, 21.852], [1.199, 5.717, 22.012], [2.201, 2.819, 16.57], [6.34, 3.352, 19.086], [5.524, 3.546, 24.062], [5.175, 9.043, 18.483], [8.742, -0.01, 19.688], [0.086, 6.461, 15.217], [9.813, 4.74, 16.228], [6.353, 2.06, 23.142], [0.76, 4.206, 17.865], [3.385, 9.44, 16.814], [8.507, 8.165, 11.935], [8.83, 1.976, 19.831], [7.281, 8.438, 17.059], [4.914, 6.043, 14.393], [0.838, 1.409, 17.548], [7.019, 2.947, 13.439], [2.961, 1.086, 13.598], [7.832, 3.468, 10.037], [6.741, -0.314, 20.207], [2.41, 7.04, 14.096], [6.853, 7.913, 14.84], [2.817, 0.115, 18.892], [1.452, 8.633, 15.645], [2.756, 1.001, 15.899], [9.725, 0.54, 15.675], [0.152, 3.878, 13.009], [2.993, 7.656, 18.402]]}, "run_times": ["melt and quench of 2 cells with the learned potential PET-MAD, 64 runs (163 atoms): 2,052 to 6,384 s each on 4 vCPUs (AMD EPYC, Intel Xeon).", "r²SCAN relaxation, 128 runs (163 atoms): 150 to 1,364 s each on 16 vCPUs (AMD EPYC, Intel Xeon).", "HSE06 single point, 4 runs (163 atoms): 572 to 714 s each on 16 vCPUs (AMD EPYC)."]}